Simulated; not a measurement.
{"formula": "CoRh4Zn2Ge", "space_group": "P4/mmm", "property": "magnetic ground state among collinear orders", "method": {"name": "r²SCAN", "program": "dft", "known_error": "On metals of V to Ni other than oxides and halides in our tests, it told rightly whether a magnet has a net moment or is an antiferromagnet in 82 of 96, made strong magnets' net moments 14% too large on average, and gave moments to 13 of 22 that have no magnetic order. Its competing phases and elements may have used any of our builds. Put on one zero, their energies agreed within 0.13 meV per atom in nine of ten, but about one magnetic run in fifty ended in another state."}, "notes": ["The moments are spins alone, and a site's is that within a sphere whose radius is about 0.4 of its atom's shortest bond.", "Moments that are too large can reverse the polarisation's sign, as they do in iron.", "r²SCAN puts the magnetic metals Cr, Fe and Co too low in energy beside many of their compounds, so one that has been made can seem unstable, most of all where that element is among its competing phases.", "In our tests r²SCAN made most magnetic metals' net moments too large, a few by over half. A weak moment can be several times too large, and even a large one may not be real."], "caution": "Some of these results are doubtful; see the notes after them.", "structure": {"cell": {"a": 4.224, "c": 5.935}, "sites": [["Co", "1a", 0, 0, 0], ["Rh", "4i", 0, 0.5, 0.2541], ["Zn", "1b", 0, 0, 0.5], ["Zn", "1c", 0.5, 0.5, 0], ["Ge", "1d", 0.5, 0.5, 0.5]], "relaxed_in": "r²SCAN", "starting_structure": "a calculated one from the Open Quantum Materials Database"}, "values": {"magnetic_order": "ferromagnetic", "kind_of_order_is_decided_in_this_method": true, "net_moment_μB_per_formula_unit": 3.38, "magnetisation_T": 0.37, "site_moments_μB": {"Co": 2.36, "Rh": 0.3}, "spin_polarisation_at_fermi_level_percent": -26, "list_of_orders": [{"order": "parallel spins", "energy_meV_per_magnetic_atom": 0}, {"order": "spins opposed in none of the Co–Co pairs at 4.22 Å and half at 5.94 Å", "energy_meV_per_magnetic_atom": 26}, {"order": "spins opposed in none of the Co–Co pairs at 4.22 Å and all at 5.94 Å", "energy_meV_per_magnetic_atom": 50}, {"order": "spins opposed in half of the Co–Co pairs at 4.22 Å and none at 5.94 Å", "energy_meV_per_magnetic_atom": 101}, {"order": "spins opposed in all of the Co–Co pairs at 4.22 Å and all at 5.94 Å", "energy_meV_per_magnetic_atom": 102}]}, "ground_state": {"method": "r²SCAN", "program": "dft", "energy_above_hull_meV_per_atom": 48}, "notes_on_the_results": {"notes": ["By their coarse meshes of k-points, the list's energies can be several meV off.", "The polarisation is averaged over about 0.1 eV, and is negative since it favours the minority spin.", "This is the lowest state found from nine collinear starts. The list's distances and energies, per Co, are from rougher runs with fewer k-points, on the structure relaxed from parallel spins. With the two compared states relaxed and with the full k-points, the best other state of short period (spins opposed in none of the pairs at 4.22 Å and all at 5.94 Å) lies 42 meV per Co higher. An order that turns over less often, as with two layers up and two down, or unevenly, as with one spin in four, lies closer to parallel spins, at +18.4 meV per Co with the full k-points, but isn't counted as the best other state. The list leaves out further states, from +107 up."]}}